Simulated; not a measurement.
{"material": "amorphous SiO₂/largely crystalline HfO₂ with an oxide layer of 75% Ta and 25% Dy", "family": "dipole layers between amorphous silica and largely crystalline hafnia", "design": {"dopant": "Dy", "codopant": "Ta", "share": 75}, "added_cations_1e14_per_cm2": {"Dy": 1.81, "Ta": 5.44}, "method": "Learned potentials made this structure. NEP89 quenched the two films, and PET-MAD relaxed them, and then, with every mass set to 25 u, melted the middle of the stack at 5000 K, held it at 3200 K for 4.5 ps, cooled it to 1400 K in 9 ps and then to 100 K, and relaxed it. r²SCAN in our DFT code at 500 eV (PAW, Γ point, dipole correction) then relaxed it for up to 12 steps, towards 0.12 eV/Å. Atoms tagged 0 stayed where the potentials put them, and those tagged 2 moved as one body. The undoped stacks' and crystalline oxides' values were calculated beforehand in our DFT code, with the same PAW files. A threshold shift is the vacuum step of a blank, which is the same stack with a layer of HfO₂, less this stack's. The learned potential is poor for open 4f shells, so it melted Y in place of Dy, and only the DFT relaxation tells the two apart. There Dy is trivalent, with its 4f electrons held in the core, so their levels are left out of the gap.", "check_against_measurements": "This method missed its check: for six elements, differences between mean shifts were 0.32 V off, where 0.25 was allowed and predicting no change gives 0.44. That supports a large change's direction, and not its size. The other quantities are unchecked. Measured with Dy alone, in other stacks: about −0.25 V from a 1 nm cap, of which an unknown share reached the interface (Van Elshocht et al., Journal of Vacuum Science and Technology B 27, 209, 2009).", "limits": "There is no silicon channel, gate metal or fixed charge, and the layer was put at the interface by hand. The potentials have no explicit long-range electrostatics. PET-MAD's energies favour large dipoles more than r²SCAN's do, so it probably exaggerates differences between layers. The slab's free faces can set its gap. The melt's height is fixed by an assumed volume for each oxide, which the added thickness mostly repeats.", "note": "This is one small glass. Its step scatters from glass to glass by 0.6 to 1.2 V, depending on the layer, so only the mean of many is a prediction. A state's shares are as our DFT code divides it among the atoms, and another division would give other shares.", "caution": "Some of these results are doubtful; see the notes after them.", "zero_of_the_shifts": "The blank only adds HfO₂ to HfO₂, which should shift nothing, yet its vacuum step lies 0.26 ± 0.05 V from that of the stack with no layer, for an unknown cause. So the zero of these shifts is unsure by about that much, and those from the blank were mostly more negative than the measured ones. This layer's mean shift is negative from the blank and positive from the stack with no layer, so the calculation doesn't show which way it moves a threshold.", "threshold_shift_of_all_cells_V": {"mean": -0.129, "standard_error": 0.079, "cells": 127, "mean_from_the_stack_with_no_layer": 0.136}, "r2SCAN": {"vacuum_step_hafnia_less_silica_eV": -1.496, "slab_gap_eV": 3.757, "highest_filled_state_shares": {"Si": 0.0, "O": 0.95, "Hf": 0.01, "Ta": 0.03, "Dy": 0.0}, "lowest_empty_state_shares": {"Si": 0.0, "O": 0.35, "Hf": 0.08, "Ta": 0.56, "Dy": 0.01}, "threshold_shift_V": -0.436, "largest_force_left_eV_per_angstrom": 0.095, "dopants": {"Dy": {"effective_coordination_number": 6.18, "oxygen_bond_angstrom": 2.296, "share_of_its_oxygens_on_Si": 0.09, "share_of_its_oxygens_on_Hf": 0.64}, "Ta": {"effective_coordination_number": 4.85, "oxygen_bond_angstrom": 1.94, "share_of_its_oxygens_on_Si": 0.08, "share_of_its_oxygens_on_Hf": 0.54}}, "Si_O_Si_bridges": 47, "oxygens_on_one_Si": 2, "O_O_bonds": 0}, "structure_from_the_learned_potentials": {"cell_angstrom": [10.5, 10.5, 30.0], "elements": "Si O O O O Si Si O O O Si O Si O O Si Si O Si Si O O O O O O O Si O O Si O O O O O O O Si O Si Si O O Si O Si O O O O Si O O O O Si O O O Si O O Si O O Si O O Si Si Si O Hf Hf O O O O O O O O Hf O Hf O O O O O Hf O Hf O Hf O O O O O Hf Hf O O Hf Hf O O O O O Hf Hf O O O O Hf Hf O O O O Hf Hf O O O O Hf Hf O O Hf Hf O Hf Hf O O O Hf O Ta O O O O O O Ta O Ta Ta O O Dy Ta O O Ta O O O O O O O Dy", "tags": "00000101101101110010101010110010110000110110010101101101111000011010010022122212111111222121212112212111221211122211112212211211122222211221221111111111111111111111111111", "positions_angstrom": [[2.89, 8.423, 5.969], [7.888, 6.806, 6.318], [8.286, 2.009, 7.296], [9.665, 8.575, 5.821], [4.387, 8.602, 5.394], [8.863, 2.034, 12.535], [6.776, 9.222, 8.851], [4.112, 3.362, 9.978], [10.49, 4.903, 12.728], [8.072, 8.752, 7.987], [0.463, 9.574, 12.815], [0.326, 5.854, 10.327], [1.938, 3.24, 7.036], [7.29, 0.001, 9.712], [8.332, 6.277, 13.175], [9.244, 5.976, 10.034], [1.843, 8.073, 8.51], [3.144, 2.26, 6.557], [8.423, 7.703, 12.28], [1.388, 6.0, 6.511], [6.166, 2.142, 10.701], [4.971, 0.527, 5.804], [1.9, 8.896, 12.508], [1.742, 9.541, 5.612], [8.475, 4.889, 10.956], [8.966, 5.626, 8.506], [8.775, 7.394, 10.705], [8.877, 4.848, 12.528], [0.643, 9.047, 7.969], [0.4, 2.81, 6.732], [0.295, 1.241, 10.41], [2.182, 4.626, 6.273], [4.26, 7.885, 11.791], [9.576, 1.484, 13.877], [7.006, 9.18, 5.559], [5.868, 2.868, 6.248], [1.496, 6.551, 8.043], [10.315, 5.756, 6.214], [2.656, 7.837, 11.59], [6.086, 8.195, 9.901], [8.16, 8.385, 6.393], [6.667, 0.676, 11.06], [7.768, 0.893, 12.211], [10.125, 0.452, 6.342], [8.85, 5.644, 6.882], [1.884, 1.617, 10.36], [0.329, 9.528, 6.431], [2.223, 8.152, 10.054], [4.987, 1.571, 8.308], [9.829, 2.291, 11.242], [2.163, 6.392, 12.102], [9.874, 1.693, 7.313], [0.171, 10.456, 11.432], [5.46, 10.21, 11.536], [2.157, 7.042, 5.534], [6.922, 8.266, 12.355], [5.644, 8.596, 11.419], [1.969, 3.994, 11.251], [9.632, 8.59, 12.886], [5.635, 9.435, 7.724], [4.702, 1.822, 6.715], [6.578, 3.609, 8.61], [3.113, 8.473, 7.586], [1.116, 5.28, 11.621], [8.516, 7.859, 17.218], [1.97, 3.516, 8.621], [2.522, 3.089, 10.065], [10.328, 1.296, 8.798], [8.047, 4.34, 6.418], [5.456, 2.71, 9.385], [7.188, 3.207, 7.14], [5.518, 9.542, 6.111], [3.476, 2.091, 22.778], [10.475, 0.62, 24.171], [1.583, 7.4, 19.279], [6.971, 2.09, 22.783], [5.22, 4.578, 24.548], [5.226, 7.019, 24.599], [5.176, 8.61, 20.847], [5.227, 9.827, 24.544], [5.682, 5.704, 17.724], [10.154, 6.181, 19.468], [8.73, 8.662, 20.954], [3.576, 9.88, 20.46], [8.242, 3.463, 13.035], [0.122, 4.471, 20.441], [10.472, 4.618, 22.591], [10.47, 7.342, 22.786], [10.48, 9.869, 22.587], [5.264, 8.336, 17.284], [1.728, 9.824, 24.542], [5.429, 7.209, 19.158], [3.472, 4.619, 22.593], [3.405, 4.748, 20.459], [10.473, 2.093, 22.785], [6.857, 4.536, 20.484], [1.731, 8.926, 20.89], [3.473, 7.339, 22.788], [8.721, 4.578, 24.547], [7.002, 8.711, 19.011], [6.977, 7.338, 22.78], [1.884, 2.17, 18.184], [8.759, 7.579, 19.225], [7.31, 6.298, 19.729], [1.727, 1.766, 24.595], [3.476, 0.62, 24.17], [5.082, 1.988, 19.271], [8.719, 7.022, 24.606], [0.417, 3.758, 18.542], [0.77, 1.444, 16.476], [8.737, 3.787, 20.895], [3.479, 9.864, 22.588], [6.974, 5.872, 24.175], [8.722, 3.208, 23.073], [5.168, 3.322, 20.925], [10.446, 8.827, 18.929], [5.107, 5.826, 20.646], [6.323, 0.624, 18.521], [6.972, 0.622, 24.174], [8.723, 8.458, 23.071], [8.487, 5.246, 17.229], [1.721, 4.574, 24.547], [8.727, 9.831, 24.539], [3.546, 6.574, 16.0], [0.16, 5.087, 16.936], [1.722, 8.455, 23.071], [0.751, 1.057, 19.393], [8.97, 0.071, 16.39], [1.766, 5.948, 20.686], [5.221, 1.771, 24.601], [5.222, 3.21, 23.073], [5.226, 8.456, 23.072], [1.717, 7.016, 24.601], [6.974, 9.868, 22.59], [10.468, 5.87, 24.177], [6.954, 10.162, 20.433], [8.604, 0.706, 20.424], [1.724, 3.208, 23.071], [3.47, 5.87, 24.178], [1.79, 3.394, 20.947], [8.721, 1.771, 24.6], [6.974, 4.616, 22.592], [10.323, 10.237, 20.438], [1.114, 6.899, 17.392], [3.804, 4.976, 17.09], [3.331, 8.561, 18.847], [2.644, 1.498, 13.948], [1.878, 9.386, 16.796], [3.234, 1.476, 16.798], [0.702, 9.975, 14.393], [3.586, 3.536, 18.741], [9.531, 1.847, 15.718], [5.252, 0.696, 20.847], [2.403, 0.543, 15.382], [8.1, 6.643, 15.61], [7.783, 2.527, 16.323], [5.013, 3.679, 16.397], [10.415, 8.776, 16.294], [6.862, 4.113, 16.866], [3.386, 6.097, 18.737], [3.286, 1.011, 19.337], [3.502, 8.361, 16.644], [6.909, 5.196, 15.253], [7.369, 8.231, 15.084], [9.968, 6.592, 15.395], [2.095, 4.295, 16.691], [10.087, 3.654, 15.671], [6.627, 3.444, 18.765], [3.852, 9.587, 15.284], [7.022, 9.651, 16.913]]}, "structure_after_r2SCAN": {"cell_angstrom": [10.5, 10.5, 30.0], "elements": "Si O O O O Si Si O O O Si O Si O O Si Si O Si Si O O O O O O O Si O O Si O O O O O O O Si O Si Si O O Si O Si O O O O Si O O O O Si O O O Si O O Si O O Si O O Si Si Si O Hf Hf O O O O O O O O Hf O Hf O O O O O Hf O Hf O Hf O O O O O Hf Hf O O Hf Hf O O O O O Hf Hf O O O O Hf Hf O O O O Hf Hf O O O O Hf Hf O O Hf Hf O Hf Hf O O O Hf O Ta O O O O O O Ta O Ta Ta O O Dy Ta O O Ta O O O O O O O Dy", "tags": "00000101101101110010101010110010110000110110010101101101111000011010010022122212111111222121212112212111221211122211112212211211122222211221221111111111111111111111111111", "positions_angstrom": [[2.89, 8.423, 5.969], [7.888, 6.806, 6.318], [8.286, 2.009, 7.296], [9.665, 8.575, 5.821], [4.387, 8.602, 5.394], [8.901, 2.031, 12.482], [6.776, 9.222, 8.851], [4.122, 3.378, 9.956], [10.523, 4.863, 12.716], [8.072, 8.752, 7.987], [0.479, 9.559, 12.764], [0.368, 5.78, 10.308], [1.938, 3.24, 7.036], [7.284, 0.002, 9.704], [8.413, 6.276, 13.137], [9.291, 5.952, 10.02], [1.843, 8.073, 8.51], [3.144, 2.26, 6.557], [8.459, 7.696, 12.226], [1.388, 6.0, 6.511], [6.152, 2.127, 10.697], [4.971, 0.527, 5.804], [1.892, 8.84, 12.486], [1.742, 9.541, 5.612], [8.504, 4.878, 10.936], [8.966, 5.626, 8.506], [8.841, 7.383, 10.668], [8.915, 4.825, 12.498], [0.643, 9.047, 7.969], [0.4, 2.81, 6.732], [0.33, 1.23, 10.38], [2.182, 4.626, 6.273], [4.276, 7.866, 11.774], [9.655, 1.479, 13.796], [7.006, 9.18, 5.559], [5.868, 2.868, 6.248], [1.496, 6.551, 8.043], [10.315, 5.756, 6.214], [2.676, 7.8, 11.575], [6.092, 8.184, 9.886], [8.16, 8.385, 6.393], [6.674, 0.67, 11.058], [7.806, 0.888, 12.175], [10.125, 0.452, 6.342], [8.85, 5.644, 6.882], [1.924, 1.579, 10.313], [0.329, 9.528, 6.431], [2.231, 8.135, 10.049], [4.987, 1.571, 8.308], [9.872, 2.291, 11.2], [2.208, 6.344, 12.069], [9.874, 1.693, 7.313], [0.202, 10.439, 11.388], [5.489, 10.19, 11.552], [2.157, 7.042, 5.534], [6.951, 8.222, 12.306], [5.659, 8.578, 11.406], [1.992, 3.926, 11.268], [9.636, 8.602, 12.846], [5.635, 9.435, 7.724], [4.702, 1.822, 6.715], [6.578, 3.609, 8.61], [3.113, 8.473, 7.586], [1.157, 5.227, 11.612], [8.56, 7.856, 17.035], [1.97, 3.516, 8.621], [2.543, 3.064, 10.051], [10.328, 1.296, 8.798], [8.047, 4.34, 6.418], [5.461, 2.712, 9.382], [7.188, 3.207, 7.14], [5.518, 9.542, 6.111], [3.472, 1.97, 22.575], [10.471, 0.5, 23.968], [1.623, 7.328, 19.116], [6.967, 1.97, 22.58], [5.216, 4.457, 24.345], [5.222, 6.899, 24.396], [5.206, 8.517, 20.67], [5.223, 9.707, 24.342], [5.705, 5.641, 17.554], [10.272, 6.03, 18.962], [8.742, 8.497, 20.736], [3.597, 9.787, 20.282], [8.266, 3.446, 12.995], [0.146, 4.367, 20.2], [10.468, 4.498, 22.388], [10.466, 7.221, 22.583], [10.477, 9.749, 22.384], [5.166, 8.291, 17.079], [1.724, 9.704, 24.339], [5.4, 7.121, 18.961], [3.469, 4.499, 22.39], [3.412, 4.624, 20.254], [10.469, 1.973, 22.582], [6.86, 4.42, 20.283], [1.734, 8.809, 20.7], [3.47, 7.219, 22.586], [8.717, 4.458, 24.344], [6.994, 8.568, 18.79], [6.974, 7.217, 22.577], [1.916, 2.031, 18.021], [8.752, 7.425, 18.995], [7.349, 6.18, 19.594], [1.724, 1.646, 24.392], [3.472, 0.5, 23.967], [5.105, 1.881, 19.069], [8.716, 6.902, 24.403], [0.484, 3.612, 18.358], [0.817, 1.4, 16.326], [8.753, 3.713, 20.677], [3.476, 9.744, 22.385], [6.97, 5.751, 23.972], [8.718, 3.088, 22.87], [5.155, 3.215, 20.726], [10.46, 8.683, 18.737], [5.104, 5.718, 20.434], [6.344, 0.504, 18.346], [6.968, 0.502, 23.971], [8.719, 8.337, 22.868], [8.455, 5.264, 17.08], [1.717, 4.454, 24.344], [8.724, 9.71, 24.336], [3.653, 6.443, 15.77], [0.242, 5.107, 16.818], [1.719, 8.335, 22.868], [0.792, 0.902, 19.242], [8.984, 0.056, 16.306], [1.731, 5.838, 20.489], [5.217, 1.651, 24.398], [5.219, 3.09, 22.87], [5.222, 8.336, 22.869], [1.713, 6.896, 24.398], [6.97, 9.747, 22.387], [10.465, 5.75, 23.974], [6.955, 10.028, 20.226], [8.612, 0.557, 20.232], [1.72, 3.088, 22.868], [3.467, 5.749, 23.975], [1.781, 3.278, 20.741], [8.718, 1.65, 24.397], [6.971, 4.495, 22.389], [10.325, 10.091, 20.248], [1.424, 7.016, 17.106], [3.82, 4.902, 16.876], [3.393, 8.41, 18.747], [2.709, 1.378, 13.736], [1.935, 9.482, 16.79], [3.305, 1.451, 16.594], [0.71, 9.961, 14.338], [3.601, 3.416, 18.54], [9.557, 1.825, 15.634], [5.275, 0.594, 20.655], [2.459, 0.483, 15.208], [8.166, 6.596, 15.434], [7.784, 2.485, 16.153], [5.053, 3.644, 16.165], [10.478, 8.822, 16.239], [6.881, 4.077, 16.672], [3.38, 5.961, 18.558], [3.328, 0.876, 19.121], [3.387, 8.219, 16.484], [6.992, 5.141, 15.055], [7.35, 8.153, 14.945], [10.062, 6.584, 15.333], [2.09, 4.288, 16.492], [10.077, 3.645, 15.64], [6.623, 3.352, 18.563], [3.686, 9.381, 15.043], [7.017, 9.549, 16.73]]}, "notes_on_the_results": {"known_limit": "Where our DFT code holds a lanthanide's 4f shell in the core, it uses pslibrary's PAW files with an added f projector. That projector was set by agreement with VASP, so a repeat in VASP isn't wholly independent. "}, "run_times": ["melt and quench of 2 cells with the learned potential PET-MAD, 64 runs (170 atoms): 2,599 to 6,915 s each on 4 vCPUs (AMD EPYC, Intel Xeon).", "r²SCAN relaxation in our DFT code, 128 runs (170 atoms): 125 to 1,267 s each on 16 vCPUs (AMD EPYC, Intel Xeon).", "HSE06 single point in our DFT code, 4 runs (170 atoms): 543 to 1,200 s each on 16 vCPUs (AMD EPYC, Intel Xeon)."]}